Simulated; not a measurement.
{"formula": "YAg3Se3", "space_group": "P-31m", "property": "relaxed structure and formation energy", "method": {"name": "r²SCAN", "program": "dft", "known_error": "On compounds other than oxides and halides in our tests, it missed measured formation enthalpies by 0.06 eV per atom and volumes by 1.6% on average. Its competing phases and elements may have used any of our builds. Put on one zero, their energies agreed within 0.13 meV per atom in nine of ten, but about one magnetic run in fifty ended in another state."}, "notes": ["A learned potential took the relaxation's first steps, and DFT finished it. No distortion of lower symmetry was looked for, except any that an order of spins or orbitals brings, so the crystal may be unstable against one.", "The hull is built from a list of measured and predicted phases of these elements, in the same method. Most of those were relaxed by a learned potential and then loosely by DFT, which in a few left the potential's cell as it was.", "In our tests the cohesive energies of 22 transition metals missed by 0.4 eV per atom on average, and a compound carries its elements' errors in proportion.", "The formation energy is relative to fcc Ag, hcp Y (ferromagnetic in r²SCAN, unlike the real metal; the moments lower that metal by about 40 meV per Y atom) and trigonal Se.", "r²SCAN puts Cu's and Ag's filled d levels too high, so such a compound's gap is typically 0.6 to 1.1 eV too narrow, and can close."], "structure": {"cell": {"a": 7.414, "c": 6.968}, "sites": [["Ag", "6k", 0.337, 0, 0.3844], ["Y", "2c", "1/3", "2/3", 0], ["Se", "6k", 0.3361, 0, 0.7824]], "relaxed_in": "r²SCAN", "before_relaxation": {"source": "a calculated one, made by putting other elements into a structure from the Materials Project or the Crystallography Open Database and relaxing it with the learned potential PET-OMat", "space_group": "P-31m", "cell": {"a": 7.484, "c": 6.932}, "sites": [["Ag", "6k", 0.3399, 0, 0.3798], ["Y", "2c", "1/3", "2/3", 0], ["Se", "6k", 0.3347, 0, 0.7836]]}}, "values": {"formation_energy_eV_per_atom": -0.847, "energy_above_hull_meV_per_atom": 29, "cohesive_energy_eV_per_atom": 3.75, "band_gap_eV": 1.07, "gap_is_direct": true, "least_direct_gap_eV": 1.07, "density_g_per_cm3": 6.5, "volume_Å3_per_atom": 23.69, "magnetic_order": "none", "dimensions_of_bonding": 3, "is_polar": false, "nearest_neighbours_Å": {"Ag–Se": 2.69, "Y–Se": 2.89}, "neighbours": {"Ag": "4 Se (1 at 2.69, 2 at 2.75 and 1 at 2.77 Å) and 3 Ag (1 at 2.90 and 2 at 2.97 Å) [AgSe₄ tetrahedron, angles 103 to 116°]", "Y": "6 Se at 2.89 Å [YSe₆ octahedron, angles 84 to 95°]", "Se": "4 Ag (1 at 2.69, 2 at 2.75 and 1 at 2.77 Å) and 2 Y at 2.89 Å"}, "shortest_distances_of_other_pairs_Å": {"Ag–Y": 3.64}, "lowest_mixture_of_other_formulas": [{"formula": "YAgSe2", "space_group": "P-42_1m", "share_of_atoms": 0.571, "formation_energy_eV_per_atom": -1.434, "structure_is_by_analogy": true}, {"formula": "Ag2Se", "space_group": "P2_12_12_1", "share_of_atoms": 0.429, "formation_energy_eV_per_atom": -0.132, "structure_is_from": "the Materials Project"}], "energy_above_that_mixture_meV_per_atom": 29}, "notes_on_the_results": {"notes": ["Through its 4 Se, Ag shares edges with 3 Ag and 2 Y, and corners with 6 Ag (Ag–Se–Ag 103 to 104°) and 4 Y. Through its 6 Se, Y shares edges with 6 Ag and 3 Y, and corners with 12 Ag.", "Another structure of this formula, one from Alexandria in space group R-3, lies 4 meV per atom below the crystal, which counts as a tie, and has nearly the same volume.", "No moments survive from a start with parallel spins.", "The band gap is direct, at Γ."]}, "run_times": {"relaxation_and_ground_state": ["The learned potential PET-MAD, first guess at the structure, which DFT may not use (14 atoms): 9 s on 4 vCPUs (AMD EPYC).", "r²SCAN single point, 2 runs (14 atoms): 12 s (150 k-points) and 15 s (36 k-points, spin-polarised) on 4 vCPUs (Intel Xeon 6975P-C).", "r²SCAN relaxation (14 atoms, 36 k-points, 5 steps): 15 s on 4 vCPUs (AMD EPYC).", "r²SCAN single point with band energies, 2 runs (14 atoms, 36 k-points): 12 s (bands at 17 k-points) and 24 s (bands at 33 k-points) on 4 vCPUs (AMD EPYC).", "Together these used 5.8 vCPU-minutes."]}}